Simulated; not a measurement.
{"formula": "Sr11Bi10", "space_group": "I4/mmm", "property": "relaxed structure and formation energy", "method": {"name": "r²SCAN+rVV10", "program": "our DFT code", "known_error": "On compounds with a large volume per atom in our tests, it missed measured formation enthalpies by 0.06 eV per atom and volumes by 1.7% on average. Its competing phases and elements may have used any of our builds. Put on one zero, their energies agreed within 0.13 meV per atom in nine of ten, but about one magnetic run in fifty ended in another state."}, "notes": ["A learned potential took the relaxation's first steps, and DFT finished it. No distortion of lower symmetry was looked for, except any that an order of spins or orbitals brings, so the crystal may be unstable against one.", "The values with spin–orbit coupling rest on a further run, with no atom moved and the spins started along c. All the others leave it out. In our tests on six compounds, our DFT code and VASP differed by 0.01 eV per atom on average in the coupling's effect on the formation energy.", "The hull is built from a list of measured and predicted phases of these elements, in the same method. Most of those were relaxed by a learned potential and then loosely by DFT, which in a few left the potential's cell as it was.", "Without spin–orbit coupling, which lowers free atoms of Tl, Pb, Bi and Po, the cohesive energy is too high.", "The states at the Fermi level are averaged over about 0.1 eV.", "A label such as Sr1 counts that element's sites, in the structure's order.", "The formation energy is relative to fcc Sr (ferromagnetic in r²SCAN+rVV10, unlike the real metal; the moments lower that metal by about 8 meV per Sr atom) and rhombohedral Bi.", "Our list of phases has no other structure of this formula, so none was compared."], "caution": "Some of these results are doubtful; see the notes after them.", "structure": {"cell": {"a": 12.833, "c": 18.338}, "sites": [["Sr", "4e", 0, 0, 0.3377], ["Sr", "8h", 0.1657, 0.1657, 0], ["Sr", "16n", 0, 0.2511, 0.1896], ["Sr", "16n", 0, 0.3392, 0.3966], ["Bi", "4d", 0, 0.5, 0.25], ["Bi", "4e", 0, 0, 0.1267], ["Bi", "8h", 0.3759, 0.3759, 0], ["Bi", "8i", 0.3489, 0, 0], ["Bi", "16m", 0.2068, 0.2068, 0.3254]], "relaxed_in": "r²SCAN+rVV10", "before_relaxation": {"source": "a calculated one from the Materials Project", "space_group": "I4/mmm", "cell": {"a": 12.93, "c": 18.52}, "sites": [["Sr", "4e", 0, 0, 0.3387], ["Sr", "8h", 0.1659, 0.1659, 0], ["Sr", "16n", 0, 0.2508, 0.1898], ["Sr", "16n", 0, 0.3393, 0.3964], ["Bi", "4d", 0, 0.5, 0.25], ["Bi", "4e", 0, 0, 0.1262], ["Bi", "8h", 0.3763, 0.3763, 0], ["Bi", "8i", 0.3488, 0, 0], ["Bi", "16m", 0.2065, 0.2065, 0.3251]]}}, "values": {"formation_energy_eV_per_atom": -1.06, "energy_above_hull_meV_per_atom": 0, "cohesive_energy_eV_per_atom": 3.29, "band_gap_eV": 0.0, "states_at_fermi_level_per_eV_per_atom": 0.23, "unenhanced_sommerfeld_coefficient_mJ_per_K2_per_mol_of_atoms": 0.54, "density_g_per_cm3": 6.72, "volume_Å3_per_atom": 35.95, "magnetic_order": "ferromagnetic", "kind_of_order_is_decided_in_this_method": false, "net_moment_μB_per_formula_unit": 0.78, "formation_energy_with_spin_orbit_eV_per_atom": -1.05, "band_gap_with_spin_orbit_eV": 0.0, "dimensions_of_bonding": 3, "is_polar": false, "nearest_neighbours_Å": {"Sr–Bi": 3.17, "Bi–Bi": 3.18}, "neighbours": {"Sr1": "9 Bi (4 at 3.73, 4 at 3.76 and 1 at 3.87 Å) and 4 Sr at 4.22 Å", "Sr2": "7 Bi (2 at 3.17 and 5 at 3.80 to 3.95 Å, the nearest two 174° apart) and 6 Sr (4 at 4.22 and 2 at 4.25 Å)", "Sr3": "7 Bi at 3.38 to 3.81 Å and 6 Sr (1 at 3.96, 2 at 4.12 and 3 at 4.22 Å)", "Sr4": "7 Bi (1 at 3.39, 4 at 3.41 and 2 at 3.71 Å) and 5 Sr at 3.79 to 4.13 Å", "Bi1": "8 Sr (4 at 3.38 and 4 at 3.39 Å) [triangular dodecahedron]", "Bi2": "9 Sr (4 at 3.42, 4 at 3.80 and 1 at 3.87 Å)", "Bi3": "4 Bi (2 at 3.18 and 2 at 3.54 Å) and 7 Sr (4 at 3.71, 2 at 3.73 and 1 at 3.82 Å)", "Bi4": "8 Sr (2 at 3.17, 4 at 3.41 and 2 at 3.70 Å)", "Bi5": "2 Bi at 3.18 and 3.54 Å and 8 Sr at 3.41 to 3.95 Å"}, "lowest_mixture_of_other_formulas": [{"formula": "SrBi", "space_group": "P-62m", "share_of_atoms": 0.667, "formation_energy_eV_per_atom": -1.014, "structure_is_by_analogy": true}, {"formula": "Sr4Bi3", "space_group": "Pbam", "share_of_atoms": 0.333, "formation_energy_eV_per_atom": -1.121, "structure_is_by_analogy": true}], "energy_above_that_mixture_meV_per_atom": -10}, "notes_on_the_results": {"notes": ["The Sr₄Bi₃ in the mixture lies 22 meV per atom below a measured form, which is in space group I-43d (COD 4344124).", "The relaxed crystal is itself among the listed phases, one from the Materials Project, and the Materials Project or the COD lists a sample in its space group.", "The magnetic order is undecided, since a rougher run with opposed spins, which are slight within the atomic spheres, ended near or below parallel spins and wasn't followed up. DFT often gives a metal weak moments that the real one lacks, so this one's may not be real.", "Its states at the Fermi level have no value with spin–orbit coupling, since the ground state and the further runs with it and without it don't all have the same net moment, which may or may not be the coupling's doing.", "The moments vanish in a run with spin–orbit coupling, so the magnetic order that is given may exist only without it."]}, "run_times": {"relaxation_and_ground_state": ["The learned potential PET-MAD, first guess at the structure, which DFT may not use (42 atoms): 11 s on 4 vCPUs (AMD EPYC).", "Our DFT code, r²SCAN+rVV10 single point, 8 runs: from 10 s (42 atoms, 3×3×3 k-mesh, light settings) to 95 s (84 atoms, 16 k-points, spin-polarised, light settings) on 16 vCPUs (AMD EPYC), summing to 6.2 min.", "Our DFT code, r²SCAN+rVV10 relaxation, 3 runs (42 atoms): from 40 s (3×3×3 k-mesh, 7 steps) to 1.8 min (75 k-points, spin-polarised, 5 steps) on 16 vCPUs (AMD EPYC), summing to 3.5 min.", "Our DFT code, r²SCAN+rVV10 single point with band energies (42 atoms, 75 k-points, bands at 37 k-points, spin-polarised): 2.2 min on 16 vCPUs (AMD EPYC).", "Our DFT code, r²SCAN+rVV10 single point with density of states (42 atoms, 16 k-points, 128-point k-mesh for the density of states, spin-polarised): 59 s on 16 vCPUs (AMD EPYC).", "Our DFT code, r²SCAN+rVV10+SOC single point with density of states, 2 runs (42 atoms, 16 k-points, 128-point k-mesh for the density of states): 3.6 to 3.9 min each on 16 vCPUs (AMD EPYC).", "Together these used 5.4 vCPU-hours."]}}